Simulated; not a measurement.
{"formula": "TiSn4O10", "space_group": "P-1", "property": "Seebeck coefficient against doping and temperature", "of": {"carriers": "electrons"}, "method": {"name": "Boltzmann equation at a constant relaxation time, on HSE06's bands with spin–orbit coupling, as our own script fitted them to its levels and r²SCAN's", "program": "The DFT code and BoltzTraP2 26.3.1", "known_error": "In our only tests with gaps over 1 eV in r²SCAN, on three oxides and TiCoSb, whose gaps reach 2.2 eV, it fell short of all 14 measured coefficients, typically by a third."}, "notes": ["BoltzTraP2 interpolated the bands from 439 k-points that symmetry leaves distinct, and misses further points near the edges by about 2 meV.", "Each mass is that of one parabolic band with as many electrons and the same conductivity or Seebeck coefficient.", "The values without an axis are for grains of all orientations side by side. In so low a symmetry the axes are the conductivity's principal ones, which are found anew at each doping and temperature.", "While one sign of carrier conducts, the coefficient depends on how the relaxation time changes with energy, and not on its length. The second set of values has scattering in proportion to the density of states, which in doped crystals missed measurements by more, nearly always falling short, and sometimes had the wrong sign.", "The highest power factor is sought among the dopings of 10¹⁷ to 10²¹ per cm³ that give the coefficient the carriers' own sign, and leave the Fermi level within 0.5 eV of the gap.", "Doping only moves the Fermi level in the static crystal's bands, which is crude at 10²¹ per cm³. Phonon drag and polarons are left out, and whether the crystal can be so doped or so heated isn't calculated.", "The remaining notes are on the crystal's structure and ground state.", "The gap in r²SCAN is typically 20 to 30% too narrow, by our tests."], "values": {"net_doping_per_cm3": [1e+18, 1e+19, 1e+20, 1e+21], "seebeck_coefficient_microvolt_per_K": {"300 K": [-355, -177, -51, -20], "600 K": [-466, -274, -119, -36], "900 K": [-556, -361, -185, -60]}, "seebeck_coefficient_with_scattering_by_density_of_states_microvolt_per_K": {"300 K": [-304, -138, 30, 95], "600 K": [-407, -216, -40, 127], "900 K": [-484, -288, -103, 75]}, "seebeck_coefficient_by_axis_microvolt_per_K": {"best conducting": {"300 K": [-361, -186, -62, -34], "600 K": [-486, -295, -139, -53], "900 K": [-578, -383, -206, -74]}, "second": {"300 K": [-356, -178, -43, 9], "600 K": [-459, -266, -104, -4], "900 K": [-541, -345, -166, -32]}, "third": {"300 K": [-346, -164, -36, -12], "600 K": [-444, -252, -99, -25], "900 K": [-535, -340, -166, -53]}}, "conductivity_over_relaxation_time_1e18_per_ohm_m_s": {"300 K": [0.086, 0.85, 8.5, 18], "600 K": [0.076, 0.74, 5.6, 15], "900 K": [0.043, 0.42, 3.3, 12]}, "conductivity_over_relaxation_time_by_axis_1e18_per_ohm_m_s": {"best conducting": {"300 K": [0.093, 0.94, 12, 32], "600 K": [0.091, 0.91, 7.7, 26], "900 K": [0.057, 0.56, 4.7, 21]}, "second": {"300 K": [0.088, 0.87, 8.3, 13], "600 K": [0.076, 0.74, 5.3, 11], "900 K": [0.041, 0.4, 3.0, 9.0]}, "third": {"300 K": [0.077, 0.74, 5.4, 9.3], "600 K": [0.06, 0.57, 3.7, 8.0], "900 K": [0.03, 0.29, 2.2, 6.7]}}, "fermi_level_above_the_conduction_band_bottom_eV": {"300 K": [-0.04, 0.04, 0.21, 0.36], "600 K": [-0.14, -0.02, 0.15, 0.32], "900 K": [-0.31, -0.13, 0.06, 0.29]}, "conductivity_mass_in_electron_masses": {"300 K": [0.33, 0.33, 0.33, 1.6], "600 K": [0.37, 0.38, 0.51, 1.9], "900 K": [0.66, 0.68, 0.85, 2.3]}, "seebeck_mass_in_electron_masses": {"300 K": [0.34, 0.36, 0.37, 0.66], "600 K": [0.4, 0.41, 0.48, 0.61], "900 K": [0.54, 0.55, 0.6, 0.68]}, "highest_power_factor_over_relaxation_time_1e10_W_per_m_K2_s": {"300 K": 3.4, "600 K": 8.2, "900 K": 11}, "doping_at_that_power_factor_per_cm3": {"300 K": 3e+19, "600 K": 6e+19, "900 K": 1e+20}, "seebeck_coefficient_at_that_power_factor_microvolt_per_K": {"300 K": -108, "600 K": -148, "900 K": -170}, "gap_of_these_bands_eV": 3.71}, "structure": {"cell": {"a": 4.732, "b": 5.679, "c": 13.373, "alpha": 78.88, "beta": 89.95, "gamma": 89.94}, "sites": [["Ti", "2i", 0, 0.3982, 0.8014], ["Sn", "1a", 0, 0, 0], ["Sn", "1e", 0.5, 0.5, 0], ["Sn", "2i", 0, 0.7963, 0.6016], ["Sn", "2i", 0.4977, 0.3003, 0.6025], ["Sn", "2i", 0.4998, 0.1015, 0.1995], ["O", "2i", 0.1895, 0.3236, 0.9343], ["O", "2i", 0.1914, 0.5253, 0.3325], ["O", "2i", 0.1911, 0.7026, 0.7435], ["O", "2i", 0.1907, 0.9063, 0.142], ["O", "2i", 0.1909, 0.1184, 0.5399], ["O", "2i", 0.2937, 0.2161, 0.7413], ["O", "2i", 0.2939, 0.4177, 0.1385], ["O", "2i", 0.3067, 0.6175, 0.5387], ["O", "2i", 0.3121, 0.0229, 0.3395], ["O", "2i", 0.3115, 0.8219, 0.9409]], "relaxed_in": "r²SCAN", "starting_structure": "a calculated one from the Materials Project"}, "ground_state": {"method": "r²SCAN", "program": "dft", "energy_above_hull_meV_per_atom": 21, "magnetic_order": "none"}, "notes_on_the_results": {"notes": ["The bands are r²SCAN's, corrected by a fit to HSE06's own levels at 61 k-points. Near the edges the fit misses a point that is left out of it by about 19 meV, on average.", "The bands have a gap of 3.71 eV, against a gap of 2.61 eV in r²SCAN with spin–orbit coupling.", "Within 0.3 eV of their bottom, the conduction bands have minima at Γ (one valley) and at the zone-boundary point k = (0.5, 0.5, 0) (one valley, 0.23 eV higher). Here k is in the reciprocal axes of the conventional cell. Near the conduction band's bottom the fit misses one of HSE06's own levels by 122 meV, so a valley there may be only the fit's, and the electrons' masses and coefficients may be well off. Valleys with a barrier of under 15 meV between them count as one."]}, "run_times": {"this_property": ["r²SCAN+SOC single point with band energies, 13 runs (30 atoms, 32 k-points): from 28 s (bands at 7 k-points) to 73 s (bands at 58 k-points) on 16 vCPUs (AMD EPYC), summing to 13 min.", "Gaussian-process model of a hybrid's correction to the bands, 5 runs: 2 to 5 s each on 4 vCPUs (AMD EPYC), summing to 17 s.", "HSE06+SOC single point with band energies, 9 runs (30 atoms, 12 k-points, bands at 6 k-points, light settings): 87 s to 2.0 min each on 32 vCPUs (AMD EPYC), summing to 15 min.", "BoltzTraP2, band interpolation and Boltzmann transport (30 atoms, 22 bands, 439 irreducible k-points): 43 s on 4 vCPUs (AMD EPYC).", "BoltzTraP2, band interpolation and search for valleys (30 atoms, 22 bands, 439 irreducible k-points): 22 s on 4 vCPUs (AMD EPYC).", "Together these used 11 vCPU-hours."]}}